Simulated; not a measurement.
{"formula": "LaPd2Bi", "space_group": "P6_3/mmc", "property": "Bader charges", "method": {"name": "r²SCAN, with Bader's analysis of the density", "program": "our DFT code", "known_error": "In our tests on over 100 crystals, our DFT code's and VASP's mean charges of an element differed by 0.01 e in the median, and by about 0.3 e at most, in perchlorates, where our DFT code's match a calculation with all the electrons."}, "notes": ["A Bader charge is not an oxidation state: in a salt it's usually smaller, and in an alloy it also counts how the atoms share the space.", "Our own script averages the atoms' charges, and gives any maximum of the density on a bond between two like atoms of a non-metal or metalloid to those atoms.", "Electrons between the atoms, as in an electride, count as an atom's unless the density has a maximum there.", "The values leave out spin–orbit coupling."], "structure": {"cell": {"a": 4.738, "c": 9.456}, "sites": [["La", "2c", "1/3", "2/3", 0.25], ["Pd", "4f", "1/3", "2/3", 0.5905], ["Bi", "2a", 0, 0, 0]], "relaxed_in": "r²SCAN", "starting_structure": "a calculated one from the Alexandria database"}, "values": {"mean_charges_e": {"La": 1.59, "Pd": -0.7, "Bi": -0.2}, "mean_basin_volumes_Å3": {"La": 21.6, "Pd": 21.4, "Bi": 27.6}}, "ground_state": {"method": "r²SCAN", "program": "our DFT code", "energy_above_hull_meV_per_atom": 85, "magnetic_order": "none"}, "run_times": {"this_property": ["Our DFT code, r²SCAN single point with Bader charges (8 atoms, 726 k-points): 33 s on 4 vCPUs (Intel Xeon)."]}}